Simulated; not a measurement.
{"formula": "Sc4SbSe2", "space_group": "Cmcm", "property": "relaxed structure and formation energy", "method": {"name": "r²SCAN", "program": "dft", "known_error": "On compounds other than oxides and halides in our tests, it missed measured formation enthalpies by 0.06 eV per atom and volumes by 1.6% on average. Its competing phases and elements may have used any of our builds. Put on one zero, their energies agreed within 0.13 meV per atom in nine of ten, but about one magnetic run in fifty ended in another state."}, "notes": ["A learned potential took the relaxation's first steps, and DFT finished it. No distortion of lower symmetry was looked for, except any that an order of spins or orbitals brings, so the crystal may be unstable against one.", "The values with spin–orbit coupling rest on a further run, with no atom moved. All the others leave it out.", "The hull is built from a list of measured and predicted phases of these elements, in the same method. Most of those were relaxed by a learned potential and then loosely by DFT, which in a few left the potential's cell as it was.", "In our tests the cohesive energies of 22 transition metals missed by 0.4 eV per atom on average, and a compound carries its elements' errors in proportion.", "The states at the Fermi level are averaged over about 0.1 eV.", "A label such as Sc1 counts that element's sites, in the structure's order.", "The formation energy is relative to hcp Sc (ferromagnetic in r²SCAN, unlike the real metal; the moments lower that metal by about 40 meV per Sc atom), rhombohedral Sb and trigonal Se.", "Our list of phases has no other structure of this formula, so none was compared."], "structure": {"cell": {"a": 3.904, "b": 12.578, "c": 12.69}, "sites": [["Sc", "4a", 0, 0, 0], ["Sc", "4c", 0, 0.4341, 0.25], ["Sc", "8f", 0, 0.2675, 0.6245], ["Sb", "4c", 0, 0.1036, 0.25], ["Se", "8f", 0, 0.3645, 0.058]], "relaxed_in": "r²SCAN", "before_relaxation": {"source": "a calculated one from the Alexandria database", "space_group": "Cmcm", "cell": {"a": 3.909, "b": 12.574, "c": 12.776}, "sites": [["Sc", "4a", 0, 0, 0], ["Sc", "4c", 0, 0.4325, 0.25], ["Sc", "8f", 0, 0.2689, 0.6246], ["Sb", "4c", 0, 0.1029, 0.25], ["Se", "8f", 0, 0.3639, 0.0582]]}}, "values": {"formation_energy_eV_per_atom": -1.37, "energy_above_hull_meV_per_atom": 65, "cohesive_energy_eV_per_atom": 4.76, "band_gap_eV": 0.0, "states_at_fermi_level_per_eV_per_atom": 0.61, "unenhanced_sommerfeld_coefficient_mJ_per_K2_per_mol_of_atoms": 1.44, "density_g_per_cm3": 4.9, "volume_Å3_per_atom": 22.26, "magnetic_order": "none", "formation_energy_with_spin_orbit_eV_per_atom": -1.369, "band_gap_with_spin_orbit_eV": 0.0, "states_at_fermi_level_with_spin_orbit_per_eV_per_atom": 0.61, "dimensions_of_bonding": 3, "is_polar": false, "nearest_neighbours_Å": {"Sc–Se": 2.59, "Sc–Sb": 2.89}, "neighbours": {"Sc1": "4 Se at 2.69 Å and 2 Sb at 3.43 Å [ScSe₄ square]", "Sc2": "2 Se at 2.59 Å (141° apart), 2 Sb at 2.89 Å and 4 Sc at 3.57 Å", "Sc3": "3 Se (1 at 2.62 and 2 at 2.70 Å), 2 Sb at 3.00 Å and 3 Sc (1 at 3.19 and 2 at 3.57 Å)", "Sb": "8 Sc (2 at 2.89, 4 at 3.00 and 2 at 3.43 Å)", "Se": "6 Sc at 2.59 to 2.70 Å [SeSc₆ octahedron, angles 85 to 93°]"}, "shortest_distances_of_other_pairs_Å": {"Sb–Sb": 3.9}, "lowest_mixture_of_other_formulas": [{"formula": "ScSe", "space_group": "P6_3/mmc", "share_of_atoms": 0.571, "formation_energy_eV_per_atom": -1.836, "structure_is_by_analogy": true}, {"formula": "Sc2Sb", "space_group": "P4/nmm", "share_of_atoms": 0.429, "formation_energy_eV_per_atom": -0.899, "structure_is_from": "the Materials Project"}], "energy_above_that_mixture_meV_per_atom": 65}, "notes_on_the_results": {"notes": ["Through its 4 Se, Sc1 shares edges with 4 Sc, and corners with 12 Sc (Sc–Se–Sc 92 to 178°). Through its 2 Se, Sc2 shares corners with 10 Sc (Sc–Se–Sc 85 to 172°). Through its 3 Se, Sc3 shares edges with 3 Sc, and corners with 9 Sc (Sc–Se–Sc 85 to 178°). That count leaves out Sb.", "The ScSe in the mixture lies 33 meV per atom below a measured form, which is in space group Fm-3m (COD 1537916).", "No lower state came from starting with parallel or opposed spins."]}, "run_times": {"relaxation_and_ground_state": ["The learned potential PET-MAD, first guess at the structure, which DFT may not use (14 atoms): 7 s on 4 vCPUs (Intel Xeon).", "r²SCAN single point, 6 runs (14 atoms): from 15 s (96 k-points, light settings) to 38 s (96 k-points, spin-polarised, light settings) on 4 vCPUs (AMD EPYC), summing to 3.0 min.", "r²SCAN single point, 5 runs: from 14 s (14 atoms, 96 k-points, spin-polarised, light settings) to 43 s (28 atoms, 48 k-points, spin-polarised, light settings) on 16 vCPUs (AMD EPYC), summing to 1.9 min.", "r²SCAN relaxation (14 atoms, 180 k-points, 5 steps): 15 s on 16 vCPUs (AMD EPYC).", "r²SCAN single point with band energies (14 atoms, 180 k-points, bands at 150 k-points): 21 s on 16 vCPUs (AMD EPYC).", "r²SCAN single point with density of states (14 atoms, 96 k-points, 768-point k-mesh for the density of states): 20 s on 16 vCPUs (AMD EPYC).", "r²SCAN+SOC single point with density of states (14 atoms, 96 k-points, 768-point k-mesh for the density of states): 65 s on 16 vCPUs (AMD EPYC).", "Together these used 75 vCPU-minutes."]}}